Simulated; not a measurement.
{"formula": "Mn2Ni9Ga", "space_group": "P4/mmm", "property": "optical response and colour of a metal", "method": {"name": "r²SCAN", "program": "dft", "known_error": "In our tests on 21 metals, its reflectance near 633 nm missed the measured one by 4 percentage points in the median, but by 19 to 28 in copper, TiN and AuAl₂, and in an earlier test by 38 in VN."}, "notes": ["The spectrum is that of independent particles, without local fields or spin–orbit coupling. The free electrons' damping isn't calculated, but taken as 0.1 eV. The transitions between bands are smeared by 0.1 eV, and their lifetimes, which would smooth peaks and dips, are left out.", "A reflectance is a flat surface's at normal incidence, and the colour is that of its mirror reflection in daylight. They and ε are means over polarisations. The film is free-standing and has that mean ε, and the sunlight is AM1.5G. The sphere is far smaller than the wavelength, and a value for a range is a mean over photon energy.", "These are the figures of the magnetic order that is given, and can change much with that order. The plasma energy and colour can be far off if the moments are false.", "The lowest plasmon is taken as the first energy at which ε₁ rises through zero with an ε₂ under 2, or under 5 if that zero is sharp. The strongest peak of energy loss can lie far higher. Over 8 eV ε₁ often grazes zero, so the plasmon can be many eV wide, and another zero could have counted. Its energy hasn't been tested against measurement.", "The remaining notes are on the crystal's structure and ground state.", "r²SCAN can give a metal moments that are too large, or that the real one lacks, and can choose the wrong order."], "values": {"unscreened_plasma_energy_of_free_electrons_eV": 4.94, "least_unscreened_plasma_energy_over_polarisations_eV": 4.79, "polarisation_of_plasmon_and_onset": "none, as they are those of the mean ε", "lowest_plasmon_eV": 12.11, "interband_onset_eV": null, "reflectance_percent": {"450 nm": 59, "550 nm": 63, "633 nm": 62, "650 nm": 61}, "permittivity_at_633_nm": {"ε1": -3.2, "ε2": 30}, "interband_ε2": {"0.5 eV": 42, "0.75 eV": 42, "1 eV": 35, "1.25 eV": 32, "1.5 eV": 25, "2 eV": 29, "3 eV": 15, "5 eV": 6.3}, "plasmonic_quality_−ε1/ε2_at_633_nm": 0.11, "colour_CIELAB": {"L*": 83, "a*": -1, "b*": 2, "C*": 3}, "sunlight_absorbed_by_an_opaque_piece_percent": 36, "daylight_through_a_10_nm_film_percent": 17, "width_of_hyperbolic_range_eV": 0.0, "absorption_of_a_small_sphere_in_water_um2_per_um3": {"400 to 700 nm": 13, "700 to 1350 nm": 4.7}, "mean_interband_ε2_from_800_to_2500_nm": 35}, "structure": {"cell": {"a": 3.553, "c": 10.573}, "sites": [["Mn", "2g", 0, 0, 0.3326], ["Ni", "1c", 0.5, 0.5, 0], ["Ni", "2e", 0, 0.5, 0.5], ["Ni", "2h", 0.5, 0.5, 0.332], ["Ni", "4i", 0, 0.5, 0.1656], ["Ga", "1a", 0, 0, 0]], "relaxed_in": "r²SCAN", "starting_structure": "a calculated one from the Alexandria database"}, "ground_state": {"method": "r²SCAN", "program": "dft", "energy_above_hull_meV_per_atom": 3, "magnetic_order": "ferromagnetic"}, "notes_on_the_results": {"notes": ["The free electrons' plasma energy is 4.94 eV (5.0 across c and 4.8 along c). The mean ε₁ first rises through zero at 1.54 eV, but with an ε₂ of 26 that is too damped to count as a plasmon. The lowest zero that is sharp, or has little loss, is the plasmon at 12.11 eV.", "The mean ε₂ of the transitions between bands is already over 1 at 0.3 eV, the lowest energy that is looked at, so no onset is given. A clear window, in which it stays under 1 just above the plasmon, is looked for only where the plasmon lies under 5 eV.", "At 633 nm, depending on the polarisation, it reflects 61% across c and 64% along c, a contrast of 4 points by the unrounded values.", "The absorption of a small sphere of it in water has no strong, clear peak between 0.5 and 5 eV, but rises to 75 μm² per μm³ by 5 eV. The sphere's plasmon needs ε₁ near −3.5 and a small ε₂.", "From 1.76 eV to 1.86 eV, ε₁ is negative for one polarisation and positive for another. But to count as hyperbolic it has to be larger in size than ε₂ in both, and no such range is 0.05 eV wide. Within that stretch it comes nearest at 1.78 eV, where ε is 0.39 + 28i across c and −0.49 + 31i along c."]}, "run_times": {"this_property": ["r²SCAN single point with independent-particle optics (12 atoms, 726 k-points, 363-point k-mesh for the optics, 210 bands, k·p interpolation between the k-points, spin-polarised): 1.7 min on 16 vCPUs (AMD EPYC)."]}}